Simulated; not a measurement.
{"formula": "SiO2", "space_group": "P3_221", "property": "a dopant's or impurity's charge states, levels and formation energy", "of": {"defect": "interstitial Mg"}, "series": ["Guests between the atoms in SiO2 (P3_221)", "Mg between the atoms in different crystals"], "results": {"r²SCAN": {"method": {"name": "r²SCAN supercell at one k-point, searched from several starting structures in PBEsol, with more supplied afterwards, corrected for its size, and set against HSE06's band edges, with the energies of the states that are stable or nearly so from a larger supercell of 162 atoms", "program": "VASP 6.6.1 for the supercells and the alignment of the band edges, and our DFT code for the host's permittivities, gap in HSE06 and competing phases, with our own scripts for the search, the relaxations and the size correction", "known_error": "As it's run here, against 10 measured levels of interstitials (all in Si or Ge), this method was 0.08 eV off on average, or 7% of the gap (18% at worst), where guessing mid-gap is 27% off. Any that it didn't find in the gap (2) count as at its edge. That passed our mark. The tests of the method as it's run here weren't blind: the calculation, and our rules for which values count, were refined after results on those cases had been seen, though nothing was fitted to them. Formation energies were checked only for 8 interstitial 3d metals in Si, and were 0.43 eV (16%) from measured ones on average, and mostly too low.", "formation_energies": "They are VASP's, all lowered by 0.06 eV, which is our DFT code's difference from it on single points at a charge of +2, each with its own elements. That is because VASP's PAW files here are lighter."}, "values": {"host_band_gap_in_HSE06_eV": 7.79, "stable_charges": [2, 0], "further_charges_may_be_stable": true, "transition_levels": [{"charges": "+2/0", "above_valence_band_eV": 5.46, "below_conduction_band_eV": 2.33}], "formation_energy_with_fermi_level_at_valence_band_top_eV": {"+2": -6.36, "+1": -0.6, "0": 4.56}, "formation_energy_with_fermi_level_in_mid_gap_eV": 1.43, "growth_for_these_energies": {"favours_the_defect": "most", "chemical_potentials_from_elements_at_0_K_eV": {"Mg": -1.75}, "in_equilibrium_with": ["elemental Si", "solid MgSiO₃ from the Materials Project"]}, "capture_of_a_carrier": {"charge_before": 0, "captures": "hole", "zero_phonon_line_eV": 5.16, "relaxation_energy_eV": 2.76, "mean_phonon_energy_meV": null, "huang_rhys_factor": null, "classical_barrier_to_nonradiative_capture_eV": null, "emission_peak_if_radiative_eV": 2.4, "emission_width_at_300_K_eV": null}}, "bader_charges": {"method": "Bader's partition of r²SCAN's density in our DFT code, on VASP's structures and spins, in units of e. They are usually much smaller than formal charges.", "by_the_cell's_charge": {"+2": {"guest": 1.78, "nearest_neighbours": [{"element": "O", "count": 6, "mean_charge": -1.7, "in_the_perfect_crystal": -1.68}]}, "0": {"guest": 1.77, "nearest_neighbours": [{"element": "O", "count": 4, "mean_charge": -1.7, "in_the_perfect_crystal": -1.68}]}, "−2": {"guest": 1.75, "nearest_neighbours": [{"element": "O", "count": 4, "mean_charge": -1.7, "in_the_perfect_crystal": -1.68}]}}}, "second_code": {"method": "Our DFT code repeated the stable states in r²SCAN as single points on VASP's structures and spins, with its own PAW files and its own energies of the elements. It then searched each for a lower electronic state, with the spin free and the atoms held. The structures, the band edges, any change in a larger supercell and any hydrogen-like estimate are taken from the first calculation, so those aren't checked.", "levels_above_valence_band": {"(+2/0)": {"VASP_eV": 5.46, "dft_eV": 5.46, "difference_as_percent_of_the_gap": 0.0}}, "formation_energy_from_the_elements_in_mid_gap": {"VASP_eV": -0.26, "dft_eV": -0.32, "difference_as_percent": -23.0}, "search_by_charge": {"+2": "It found no state more than 0.05 eV lower.", "0": "It found no state more than 0.05 eV lower.", "−2": "It found no state more than 0.05 eV lower."}}, "g0w0": {"method": "Our DFT code ran G₀W₀ from r²SCAN, without spin–orbit coupling, on the host's own cell, with a k-mesh of 3×3×3, and on the defect's closed shells, with the supercell's 72 sites and one k-point. A closed shell's quasiparticle gives the level with the atoms held, and our own code corrects that for the cell's size, taking its charge as a point. VASP's energy of the relaxation that follows is added where an electron leaves, and subtracted where one arrives. A level that takes several electrons at once is the mean of its steps. These levels weren't converged in the cell's size or checked against measurements, and a d or f level can depend strongly on the functional from which G₀W₀ starts.", "host's_gap_eV": 9.7, "levels": {"(+2/0)": {"r²SCAN's_level_as_percent_of_HSE06's_gap": 70, "G₀W₀'s_level_above_its_valence_band_eV": 6.53, "as_percent_of_its_gap": 67, "steps": [{"from_charge": 2, "to_charge": 1, "G₀W₀'s_level_with_the_atoms_held_eV": 8.09, "r²SCAN's_relaxation_energy_eV": 0.85, "change_in_a_larger_supercell_eV": -0.11}, {"from_charge": 0, "to_charge": 1, "G₀W₀'s_level_with_the_atoms_held_eV": 3.23, "r²SCAN's_relaxation_energy_eV": 2.76, "change_in_a_larger_supercell_eV": -0.05}]}}}}, "HSE06": {"method": {"name": "HSE06 supercell at one k-point, with the atoms relaxed from where r²SCAN left them after a search in PBEsol, and also from where the other hybrid did, and from the structures that were supplied afterwards, and corrected for its size, with r²SCAN's changes of energy in a larger supercell of 162 atoms", "program": "Our DFT code, after the semilocal runs in VASP 6.6.1, with our own scripts for the search, the relaxations and the size correction", "known_error": "As it's run here, against 9 measured levels of interstitials (all in Si or Ge), this method was 0.13 eV off on average, or 12% of the gap (28% at worst), where guessing mid-gap is 26% off. Any that it didn't find in the gap (2) count as at its edge. That missed our pass mark, since it lacked over a fifth of the levels. It gave no value for 1 more. The tests of the method as it's run here weren't blind: the calculation, and our rules for which values count, were refined after results on those cases had been seen, though nothing was fitted to them."}, "values": {"host_band_gap_eV": 7.82, "stable_charges": [2, 0], "further_charges_may_be_stable": true, "transition_levels": [{"charges": "+2/0", "above_valence_band_eV": 5.44, "below_conduction_band_eV": 2.38}]}}, "DD-RSH-CAM": {"method": {"name": "DD-RSH-CAM supercell at one k-point, with the atoms relaxed from where r²SCAN left them after a search in PBEsol, and also from where the other hybrid did, and from the structures that were supplied afterwards, and corrected for its size, with r²SCAN's changes of energy in a larger supercell of 162 atoms", "program": "Our DFT code, after the semilocal runs in VASP 6.6.1, with our own scripts for the search, the relaxations and the size correction", "known_error": "As it's run here, against 9 measured levels of interstitials (all in Si or Ge), this method was 0.23 eV off on average, or 20% of the gap (54% at worst), and mostly too high, where guessing mid-gap is 26% off. Any that it didn't find in the gap (2) count as at its edge. That missed our pass mark, since it lacked over a fifth of the levels. It gave no value for 1 more. The tests of the method as it's run here weren't blind: the calculation, and our rules for which values count, were refined after results on those cases had been seen, though nothing was fitted to them."}, "values": {"host_band_gap_eV": 10.96, "stable_charges": [2, 0], "further_charges_may_be_stable": true, "transition_levels": [{"charges": "+2/0", "above_valence_band_eV": 7.67, "below_conduction_band_eV": 3.29}]}}}, "agreement": "The functionals r²SCAN, HSE06 and DD-RSH-CAM agree that this defect can turn positive (a donor level), and that it is stable at a charge of +2 and 0. A level counts here however deep it is, and needn't dope the crystal. Further charges may be stable in each. The one level that can be compared is (+2/0): r²SCAN, HSE06 and DD-RSH-CAM put it 70%, 70% and 70% of the way up their gaps, and differ by under 1% of the gap. These results aren't independent: they share the structures that were supplied, the hybrids otherwise start from r²SCAN's structures and spins, or from each other's, and try no other charge, and r²SCAN takes HSE06's band edges.", "formation_energy_from_the_elements_in_mid_gap": {"about": "The guest comes from its element at 0 K, and any atom that it replaces returns to its own, so no compound limits their chemical potentials. The Fermi level is in the middle of HSE06's gap, and each method has its own lowest charge there. The elements have r²SCAN's structures and magnetic orders in each method, but for weak moments and moves worth under 0.05 eV, and any change that r²SCAN found in a larger supercell is added in each. Unless it's noted otherwise, the r²SCAN and rev-vdW-DF2 values are VASP's, shifted by our DFT code's difference from it on single points in r²SCAN. The HSE06 value comes from the same code and supercells as its levels, with no dispersion forces. The rev-vdW-DF2 value comes from single points in VASP on r²SCAN's structures and spins, at each charge within 0.5 eV of the lowest in r²SCAN. HSE06's and rev-vdW-DF2's formation energies haven't been checked against measurements.", "r²SCAN": {"program": "VASP, shifted towards our DFT code", "charge": 2, "energy_eV": -0.32}, "HSE06": {"program": "our DFT code", "charge": 2, "energy_eV": -0.05, "by_charge_with_fermi_level_at_valence_band_top_eV": {"+2": -7.87, "0": 3.01}}, "rev-vdW-DF2": {"program": "VASP, shifted towards our DFT code", "charge": 2, "energy_eV": -0.36}, "agreement": {"on_the_sign": "too near zero to tell", "spread_eV": 0.31, "spread_as_percent_of_the_mean_size": 127}}, "explaining_quantities": {"about": "These are for the first supercell, and the charges that came out stable, except those whose energy is only an estimate. Each functional relaxes from the last one's structure, and stops once it's predicted to gain under 8 meV more (16 in r²SCAN, after its first step), so distances may be a few hundredths of an Å off its own minimum, or still the last one's. One k-point can split bonds that should be equal, by as much as 6% for a soft centre in a narrow gap, and so a splitting of that size doesn't show a real distortion. A guest's move off its site may be false too. Orbitals are Kohn–Sham ones at the supercell's one k-point, which misses the band edges, and count from that functional's own valence-band top with no correction for the cell's charge, so they aren't transition levels. The nearest atoms needn't all be bonded.", "host_band_edges_on_r²SCAN's_structure_with_the_mean_potentials_aligned": {"r²SCAN": {"valence_band_top_eV": 0.0, "conduction_band_bottom_eV": 6.6}, "HSE06": {"valence_band_top_eV": -0.89, "conduction_band_bottom_eV": 6.9}}, "host_static_permittivity_in_r²SCAN_principal_values": [4.4, 4.4, 4.6], "r²SCAN": {"moments_and_shares": "within VASP's atomic spheres", "by_charge": {"+2": {"nearest_atoms_Å": {"O": [2.01, 2.01, 2.19, 2.21, 2.27, 2.34]}, "largest_move_of_a_host_atom_Å": 0.46, "the_cell's_moment_μB": 0, "highest_filled_orbital": {"eV": -0.1, "percent_on_the_guest": 0}, "lowest_empty_orbital": {"eV": 6.47, "percent_on_the_guest": 11}}, "0": {"nearest_atoms_Å": {"O": [1.83, 2.01, 2.1, 2.13]}, "largest_move_of_a_host_atom_Å": 1.43, "the_cell's_moment_μB": 0, "highest_filled_orbital": {"eV": 2.73, "percent_on_the_guest": 0}, "lowest_empty_orbital": {"eV": 6.78, "percent_on_the_guest": 10}}, "-2": {"is_settled": false, "no_atom_moved_in_this_functional": true, "nearest_atoms_Å": {"O": [1.83, 1.83, 2.0, 2.02]}, "largest_move_of_a_host_atom_Å": 2.45, "the_cell's_moment_μB": 0, "highest_filled_orbital": {"eV": 3.69, "percent_on_the_guest": 0}, "lowest_empty_orbital": {"eV": 7.04, "percent_on_the_guest": 1}}}}, "HSE06": {"moments_and_shares": "Hirshfeld's and Voronoi's, in our DFT code", "by_charge": {"+2": {"nearest_atoms_Å": {"O": [2.0, 2.01, 2.19, 2.22, 2.27, 2.33]}, "largest_move_of_a_host_atom_Å": 0.46, "the_cell's_moment_μB": 0, "highest_filled_orbital": {"eV": -0.11, "percent_on_the_guest": 0}, "lowest_empty_orbital": {"eV": 7.7, "percent_on_the_guest": 9}}, "0": {"nearest_atoms_Å": {"O": [1.82, 2.0, 2.09, 2.14]}, "largest_move_of_a_host_atom_Å": 1.45, "the_cell's_moment_μB": 0, "highest_filled_orbital": {"eV": 3.0, "percent_on_the_guest": 0}, "lowest_empty_orbital": {"eV": 8.0, "percent_on_the_guest": 10}}, "-2": {"is_settled": false, "nearest_atoms_Å": {"O": [1.82, 1.83, 2.0, 2.02]}, "largest_move_of_a_host_atom_Å": 2.46, "the_cell's_moment_μB": 0, "highest_filled_orbital": {"eV": 4.12, "percent_on_the_guest": 1}, "lowest_empty_orbital": {"eV": 8.26, "percent_on_the_guest": 2}}}}, "DD-RSH-CAM": {"moments_and_shares": "Hirshfeld's and Voronoi's, in our DFT code", "by_charge": {"+2": {"nearest_atoms_Å": {"O": [1.97, 1.98, 2.21, 2.24, 2.24, 2.3]}, "largest_move_of_a_host_atom_Å": 0.46, "the_cell's_moment_μB": 0, "highest_filled_orbital": {"eV": -0.11, "percent_on_the_guest": 0}, "lowest_empty_orbital": {"eV": 10.82, "percent_on_the_guest": 9}}, "0": {"nearest_atoms_Å": {"O": [1.8, 1.95, 2.07, 2.12]}, "largest_move_of_a_host_atom_Å": 1.43, "the_cell's_moment_μB": 0, "highest_filled_orbital": {"eV": 4.37, "percent_on_the_guest": 1}, "lowest_empty_orbital": {"eV": 11.18, "percent_on_the_guest": 10}}, "-2": {"is_settled": false, "nearest_atoms_Å": {"O": [1.81, 1.82, 2.19, 2.28]}, "largest_move_of_a_host_atom_Å": 2.27, "the_cell's_moment_μB": 0, "highest_filled_orbital": {"eV": 5.1, "percent_on_the_guest": 10}, "lowest_empty_orbital": {"eV": 11.44, "percent_on_the_guest": 2}}}}}, "structure": {"host": {"relaxed_in": "r²SCAN", "relaxed_by": "our DFT code", "cell": {"a": 4.92, "c": 5.416}, "sites": [["Si", "3a", 0.4689, 0, "2/3"], ["O", "6c", 0.1439, 0.7308, 0.5489]], "starting_structure": "a measured one from the Crystallography Open Database"}, "defect_in_r²SCAN": {"supercell_vectors_Å": [[-4.92, -8.521, 0.0], [-9.839, 0.0, 0.0], [0.0, 0.0, -10.832]], "the_16_nearest_atoms_from_the_guest_by_charge_Å": {"+2": [["O", 0.25, 1.98, 0.23], ["O", 0.26, -1.97, -0.31], ["O", -1.55, 0.7, 1.38], ["O", -1.54, -0.68, -1.43], ["O", 1.25, -0.9, 1.66], ["O", 1.26, 0.92, -1.74], ["Si", -1.22, 2.27, 0.94], ["Si", -1.22, -2.24, -1.01], ["Si", 1.36, -2.36, 0.88], ["Si", 1.36, 2.37, -0.95], ["Si", 2.23, 0.09, 2.59], ["Si", 2.23, -0.09, -2.66], ["O", -2.19, -2.73, 0.15], ["O", -2.2, 2.75, -0.22], ["Si", -2.52, 0.05, 2.59], ["O", 1.24, 1.22, 3.18]], "0": [["O", 1.25, 0.48, -1.25], ["O", 0.13, 1.73, 1.02], ["O", 0.2, -2.03, 0.5], ["O", -1.7, -1.05, -0.73], ["Si", -1.21, -2.55, -0.2], ["O", -1.64, 0.37, 2.3], ["Si", -1.34, 1.85, 1.73], ["Si", 2.21, -0.5, -1.97], ["O", -2.35, 2.13, 0.5], ["O", 1.27, -1.73, -2.5], ["Si", 1.15, 3.08, 0.44], ["Si", 1.22, -2.68, 1.65], ["Si", -2.75, -0.52, -1.92], ["O", 0.74, 3.16, -1.14], ["O", 1.27, -1.58, 2.82], ["O", 2.62, 2.33, 0.49]], "-2, not settled": [["O", -0.02, -1.01, -1.52], ["O", -0.72, -0.11, 1.68], ["O", -0.25, 1.83, -0.77], ["O", 1.63, 1.0, 0.65], ["Si", 1.06, 2.6, 0.14], ["Si", -2.31, -0.12, 1.83], ["Si", 1.02, -2.11, -1.93], ["Si", 2.51, 0.32, 1.84], ["O", 1.88, -1.06, 2.39], ["Si", -1.46, 2.31, -1.75], ["O", 2.05, -2.53, -0.72], ["O", -3.35, 0.51, 0.66], ["Si", -2.3, -2.51, 0.62], ["O", -2.38, 1.08, -2.27], ["O", 2.53, 0.81, -2.25], ["O", -0.86, -3.4, 0.54]]}}}, "notes": {"on all the methods": ["Charges from +2 to −2 were calculated, in a supercell of 72 atoms whose images lie 9.8 Å apart. There, at one mean-value k-point, away from Γ, VASP relaxed 56 defect structures with PBEsol, and then, with r²SCAN, the best at each charge that the defect held. A relaxation stops, often at its first step in the second functional, once it is predicted to gain under 4 meV more in the first or 8 meV in the second (16 after its first step), and that gain is counted. One that runs out of steps may have up to 50 meV left. The size correction (after Kumagai and Oba) uses a static permittivity of 4.4 to 4.6 by axis. Of the structures in PBEsol, 36 began from random places, at charges of +2, +1 and 0, and one of these came to no usable end. Where PBEsol left other forms near the best there, the lowest few were relaxed in r²SCAN too. Last, two in PBEsol began from the best structure of a nearby charge. That stage, with its finds carried to nearby charges, lowered the first supercell's own state by 0.19 eV at +1 and 0.59 eV at 0. Since the first supercell's size can decide between close structures, two more of them, at charges of +2 and 0, were relaxed in r²SCAN in a larger one too. No clearly lower state came of that. After all that, two more structures were supplied, since other runs of ours suggested a lower state or a further stable charge. At −1 and −2 there were two that we had reached by relaxations, at this charge or others, from a starting structure with the guest in a host atom's place and that atom beside it. Each was relaxed in r²SCAN in the first supercell and, if it was sound there, in the larger one, which decides. At −1 and −2 it gave the only state that the defect holds by itself in r²SCAN. This study's search in PBEsol hadn't reached −1 and −2. Each form that we had reached so was also tried in PBEsol at any nearby charge where it seemed promising, and only the best were supplied.", "But for what was supplied, only its likeliest places and some random ones were calculated, so a lower one may have been missed.", "A guest that takes a host atom's site, and leaves that atom between the others, can count as this defect too, but the search often misses such forms. The values aren't compared with those of the two as separate defects, which may cost less.", "At a charge of −2 the larger supercell changed the energy by far more than is usual, so the two cells may have relaxed to different structures, and the energies and levels there are less sure.", "Only the nearest neighbours are listed, so longer bonds may be left out.", "Every value leaves out spin–orbit coupling, which in r²SCAN hardly changes the host's gap.", "The host was relaxed with its symmetry kept. On a coarser k-mesh that both codes took, VASP's gap with the supercell's PAW files differs from our DFT code's in HSE06 by −0.005 eV (−0.1%), and in DD-RSH-CAM by −0.001 eV (+0.0%).", "DD-RSH-CAM's share of exact exchange comes from the electronic permittivity in r²SCAN, and wasn't made self-consistent. Fitted to the screening in the random-phase approximation on r²SCAN's bands, its inverse range is 1.42 Å⁻¹.", "The search can still miss a lower structure. In 91 settled defects of a random sample, twelve further random starting structures at each charge that they held lowered the least energy at some Fermi level by over 0.1 eV in 11, in r²SCAN's first supercell. The median of those falls was 0.4 eV (17% of the gap), and the largest 1.9 eV. Counting unstable charges too, 27 of 424 states fell by over 0.1 eV. This record's values include no such further random structures.", "At a charge of +1, the stage with random starts replaced the search's earlier state, for a gain of under 0.5 eV. That earlier state didn't go on to any larger supercell or hybrid, where it could be the lower. ", "To scale any error here, 0.1 eV is 1.3% of this crystal's gap in HSE06. The tests and other runs of ours that the methods' notes cite mostly used earlier builds of the programs."], "on r²SCAN": ["Aligned by the mean electrostatic potential, HSE06's valence-band top lies 0.89 eV below r²SCAN's, and its conduction-band bottom 0.30 eV above r²SCAN's, whose gap is 6.60 eV with the supercell's settings. Unless it is said below, a deep level stays put while those edges move, so its depth changes by that edge's shift.", "With r²SCAN, VASP also relaxed the states that are stable or nearly so in a larger supercell, of 162 atoms whose images lie 13.8 Å apart, and corrected them likewise. That changed their energies by +0.07 eV at +2, −0.05 eV at +1, −0.10 eV at 0, +0.01 eV at −1 and −0.94 eV at −2. The results include those changes, while the structures and the relaxation that follows a capture are the first cell's. Any other charge takes the change of the nearest one that was repeated. Counting from the valence-band top, the first cell alone gave (+2/0) at 5.54 eV; (0/−2) at 6.99 eV. Not all of that is settled. A still larger cell might move (0/−2) by up to as much again, either way.", "The level (+2/0) takes more than one electron at once (negative U), and there the charge +1 lies 0.30 eV higher.", "At a charge of +2, it has 6 O at 2.01 to 2.34 Å. At a charge of 0, it has 4 O at 1.83 to 2.13 Å, and one Si atom has moved 1.4 Å away from it. At a charge of −2, it has 4 O at 1.83 to 2.02 Å, and one Si atom has moved 2.5 Å away from it.", "From its element at 0 K, whatever else that would form, it costs 1.75 eV less.", "At a charge of 0 the defect can capture a hole from the valence-band top, which frees 5.16 eV. The atoms then move, by 12.0 amu^½ Å in mass-weighted distance, and give 2.76 eV to phonons, so the emission peaks at 2.40 eV. Of that relaxation, 0.25 eV is the correction for the cell's size, mostly for the ions' polarisation beyond it. The motion and its forces are only those within the cell. Any error in HSE06's gap passes into these energies. So this capture's relaxation probably includes a step from one well to another, which one pair of parabolas doesn't describe, and no phonon energy, Huang–Rhys factor, barrier or width is given. This capture is at the level (+1/0), 5.16 eV above the valence-band top and 2.63 eV below the conduction-band bottom. That isn't among the levels above, since the state at a charge of +1 misses being stable by 0.30 eV where it comes nearest. In that state, with one unpaired electron and 88% of the atoms' spin on one Si and two O, it has 6 O at 2.03 to 2.20 Å, and one O atom has moved 0.7 Å towards it. The hole is taken from its band's edge, though by this method it first traps itself in this crystal, by 0.68 eV, which would lower the zero-phonon line by as much. In our tests of an earlier version of this method in GaN, emission peaks were 0.15 to 0.9 eV too low, or 4 to 26% of its gap.", "At a charge of −2 even the tetrahedra far from the defect turn, though they keep their bonds, so the energy there depends more than usual on the cell's size. At a charge of −2 the defect has more electrons than its kind usually holds. The extra electrons may be trapped on the host's atoms beside it, and no run shows whether they would be lower if trapped far away. The study stops at a charge of −2, though the defect may have room for more electrons. So a level may be missing, and the formation energy too high where the Fermi level is high.", "A charge more negative than 0 would be unusual for this defect, and isn't counted. Whether a charge more negative than 0 is stable isn't known, since that turns on an energy that this method can't give.", "These numbers aren't settled, and are only for information. With the Fermi level at the valence-band top, the formation energy came out at 11.90 eV at a charge of −1 and 17.71 eV at −2. Counted from the valence-band top, the runs put the level (0/−2) at 6.57 eV.", "O₂ is taken as no richer than at 1000 K and 1 bar, and all else is at 0 K. With the Fermi level less than 3.18 eV above the valence-band top its energy is below zero, so it would form until it had pushed the Fermi level back.", "The size correction reaches 2.0 eV in the first supercell, so the energy at a charge of +2 is less sure. HSE06 often makes so wide a gap too narrow, by a few tenths of an eV or, in the widest, by over 2 eV, so levels may lie further from one edge or both than is given, and one just inside the true gap may be missed. The edges' error also passes into the formation energies of charged states, and of those with a shallow or localised carrier.", "The chemical potentials rest on energies at 0 K in r²SCAN, by our DFT code, of the elements, the host and any competing phases, each relaxed within its symmetry and searched for lower magnetic states in small cells. Those phases were picked from lists of known and predicted crystals by earlier calculations and learned potentials' estimates, so one may have been missed. Unmeasured cells that seem to be only the host with a little of the guest weren't counted.", "Between the charges +2 and 0 this Mg's Bader charge changes by only 0.01 e, so the carriers that make that difference probably lie mostly on the host's atoms.", "Between the charges 0 and −2 this Mg's Bader charge changes by only 0.02 e, so the carriers that make that difference probably lie mostly on the host's atoms.", "At a charge of −2 it has in effect taken one Si's site in the first supercell, so the atom without a site is the host's."], "on HSE06": ["Our DFT code then relaxed the perfect cell and six of the defect's structures in HSE06, on the same lattice. The perfect cell's atoms moved by up to 0.01 Å, which gained 0.03 eV, and the defect's structures were given the same moves beforehand. The valence-band top and the gap of 7.82 eV are HSE06's by our DFT code for the crystal's own cell, whose atoms were relaxed likewise, but on a k-mesh and with its symmetry kept. That widened the gap by 0.03 eV.", "The study in r²SCAN has these doubts. A charge more negative than 0 would be unusual for this defect, and isn't counted. Whether a charge more negative than 0 is stable isn't known, since that turns on an energy that this method can't give. The hybrid started only from what was supplied, and from that study's structures and what those became in the other hybrid, so a level beside a charge of −2 isn't settled here either.", "At each structure's end our DFT code searched for a lower electronic state, with the net spin free. The atoms were held in that search, so it can miss a state that is lower only once they have moved. For the states that count it found none more than 0.03 eV lower.", "At a charge of 0 the defect was also relaxed from the structure and spin that it has in DD-RSH-CAM, which gave no clearly lower state that it holds tightly. Last, this hybrid relaxed the defect straight from each supplied structure. At −1 and −2 that gave the state that counts, whose gain on relaxing is from there.", "With r²SCAN, VASP also relaxed the states that are stable or nearly so in a larger supercell, of 162 atoms whose images lie 13.8 Å apart, and corrected them likewise. That changed their energies by +0.07 eV at +2, −0.05 eV at +1, −0.10 eV at 0, +0.01 eV at −1 and −0.94 eV at −2. HSE06 wasn't run in that cell, and its energies at those charges are given the same changes. A still larger cell might move a level by up to as much again, either way. Any other charge takes the change of the nearest one that was repeated.", "As the Fermi level rises through the gap, the defect's charge seems to go from +2 to 0, then −2. (+2/0) lies 5.44 eV above the valence-band top and 2.38 eV below the conduction-band bottom. It takes more than one electron at once (negative U), and there the charge +1 lies 0.44 eV higher. (0/−2) isn't settled, and came out 6.59 eV above the valence-band top and 1.23 eV below the conduction-band bottom. It takes more than one electron at once (negative U), and there the charge −1 lies 0.89 eV higher.", "Counting from the valence-band top, the study from r²SCAN's energies, in HSE06's gap of 7.79 eV on r²SCAN's structure, has (+2/0) at 5.46 eV; (0/−2) at 6.57 eV. Not all of that study's levels are settled.", "At a charge of +2, it has 6 O at 2.00 to 2.33 Å. At a charge of 0, it has 4 O at 1.82 to 2.14 Å, and one Si atom has moved 1.4 Å away from it. At a charge of −2, it has 4 O at 1.82 to 2.02 Å, and one Si atom has moved 2.5 Å away from it.", "The defect's own relaxation in HSE06 gained 0.01 eV at +2, 0.01 eV at +1, 0.02 eV at 0, 0.02 eV at −1 and 0.02 eV at −2.", "The following capture's numbers are only for information, and aren't settled, since one of its two states isn't counted as stable. At a charge of 0 the defect can capture a hole from the valence-band top, which frees 5.01 eV. The atoms then move, by 12.0 amu^½ Å in mass-weighted distance, and give 2.85 eV to phonons, so the emission peaks at 2.16 eV. Of that relaxation, 0.24 eV is the correction for the cell's size, mostly for the ions' polarisation beyond it. The motion and its forces are only those within the cell. Any error in HSE06's gap passes into these energies. So this capture's relaxation probably includes a step from one well to another, which one pair of parabolas doesn't describe, and no phonon energy, Huang–Rhys factor, barrier or width is given. This capture is at the level (+1/0), 5.01 eV above the valence-band top and 2.82 eV below the conduction-band bottom. That isn't among the levels above, since the state at a charge of +1 misses being stable by 0.44 eV where it comes nearest. In that state, with one unpaired electron and 56% of the atoms' spin on one Si, it has 6 O at 2.03 to 2.21 Å, and one O atom has moved 0.7 Å towards it.", "At a charge of −2 even the tetrahedra far from the defect turn, though they keep their bonds, so the energy there depends more than usual on the cell's size. At a charge of −2 the defect has more electrons than its kind usually holds. The extra electrons may be trapped on the host's atoms beside it, and no run shows whether they would be lower if trapped far away. The study stops at a charge of −2, though the defect may have room for more electrons. So a level may be missing where the Fermi level is high.", "HSE06 often makes so wide a gap too narrow, by a few tenths of an eV or, in the widest, by over 2 eV, so levels may lie further from one edge or both than is given, and one just inside the true gap may be missed.", "At a charge of −2 it has in effect taken one Si's site in the first supercell, so the atom without a site is the host's."], "on DD-RSH-CAM": ["Our DFT code then relaxed the perfect cell and six of the defect's structures in DD-RSH-CAM, on the same lattice. The perfect cell's atoms moved by up to 0.10 Å, which gained 1.05 eV, and the defect's structures were given the same moves beforehand. The valence-band top and the gap of 10.96 eV are DD-RSH-CAM's by our DFT code for the crystal's own cell, whose atoms were relaxed likewise, but on a k-mesh and with its symmetry kept. That widened the gap by 0.13 eV. DD-RSH-CAM's share of exact exchange falls from 100% at short range to 42% at long range, which is the inverse of the crystal's electronic permittivity, and is half way between at 0.3 Å.", "The study in r²SCAN has these doubts. A charge more negative than 0 would be unusual for this defect, and isn't counted. Whether a charge more negative than 0 is stable isn't known, since that turns on an energy that this method can't give. The hybrid started only from what was supplied, and from that study's structures and what those became in the other hybrid, so a level beside a charge of −2 isn't settled here either.", "At each structure's end our DFT code searched for a lower electronic state, with the net spin free. The atoms were held in that search, so it can miss a state that is lower only once they have moved. For the states that count it found none more than 0.03 eV lower.", "At a charge of 0 the defect was also relaxed from the structure and spin that it has in HSE06, which gave no clearly lower state that it holds tightly. Last, this hybrid relaxed the defect straight from each supplied structure. At −1 and −2 that gave the state that counts, whose gain on relaxing is from there.", "With r²SCAN, VASP also relaxed the states that are stable or nearly so in a larger supercell, of 162 atoms whose images lie 13.8 Å apart, and corrected them likewise. That changed their energies by +0.07 eV at +2, −0.05 eV at +1, −0.10 eV at 0, +0.01 eV at −1 and −0.94 eV at −2. DD-RSH-CAM wasn't run in that cell, and its energies at those charges are given the same changes. A still larger cell might move a level by up to as much again, either way. Any other charge takes the change of the nearest one that was repeated.", "As the Fermi level rises through the gap, the defect's charge seems to go from +2 to 0, then −2. (+2/0) lies 7.67 eV above the valence-band top and 3.29 eV below the conduction-band bottom. It takes more than one electron at once (negative U), and there the charge +1 lies 0.51 eV higher. (0/−2) isn't settled, and came out 8.78 eV above the valence-band top and 2.18 eV below the conduction-band bottom. It takes more than one electron at once (negative U), and there the charge −1 lies 1.06 eV higher.", "Counting from the valence-band top, the study from r²SCAN's energies, in HSE06's gap of 7.8 eV, has (+2/0) at 5.46 eV; (0/−2) at 6.57 eV. That puts (+2/0) 2.33 eV and (0/−2) 1.22 eV below HSE06's conduction-band bottom. Not all of that study's levels are settled.", "At a charge of +2, it has 6 O at 1.97 to 2.30 Å. At a charge of 0, it has 4 O at 1.80 to 2.12 Å, and one Si atom has moved 1.4 Å away from it. At a charge of −2, it has 3 O at 1.81 to 2.19 Å, and one Si atom has moved 2.3 Å away from it.", "The defect's own relaxation in DD-RSH-CAM gained 0.10 eV at +2, 0.16 eV at +1, 0.32 eV at 0, 0.27 eV at −1 and 0.71 eV at −2.", "At a charge of −2 even the tetrahedra far from the defect turn, though they keep their bonds, so the energy there depends more than usual on the cell's size. At a charge of −2 the defect has more electrons than its kind usually holds. The extra electrons may be trapped on the host's atoms beside it, and no run shows whether they would be lower if trapped far away. The study stops at a charge of −2, though the defect may have room for more electrons. So a level may be missing where the Fermi level is high.", "In our tests on oxides of Zn, Cd or main-group metals, DD-RSH-CAM's gap was usually wider than the measured one, in nine of them by 0.7 eV on average. So this gap may be too wide, and levels may lie nearer one edge or both than is given.", "At a charge of −2 it has pushed one Si so far that it may have taken that atom's site, and left that atom as the interstitial. The two may then cost less apart."]}, "run_times": ["HSE06 single point, with a search for lower states, in our DFT code (72 atoms): 12 s on one H200.", "HSE06 relaxation, with a search for lower states, in our DFT code, 3 runs (72 to 73 atoms): 12 to 17 s each on one H200.", "HSE06 band edges of the host in our DFT code (9 atoms): 10 s on 16 vCPUs (AMD EPYC).", "HSE06 relaxation of the host's own cell in our DFT code (9 atoms): 19 s on 8 vCPUs (AMD EPYC).", "HSE06 band edges of the host in our DFT code (9 atoms): 29 s on 8 vCPUs (Intel Xeon).", "HSE06 relaxation, with a search for lower states, in our DFT code, 4 runs (73 atoms): 14 to 26 s each on one H100.", "DD-RSH-CAM single point, with a search for lower states, in our DFT code (72 atoms): 22 s on one H200.", "DD-RSH-CAM relaxation, with a search for lower states, in our DFT code, 4 runs (72 to 73 atoms): 17 to 28 s each on one H200.", "DD-RSH-CAM band edges of the host in our DFT code (9 atoms): 22 s on 16 vCPUs (AMD EPYC).", "DD-RSH-CAM relaxation of the host's own cell in our DFT code (9 atoms): 56 s on 8 vCPUs (AMD EPYC).", "DD-RSH-CAM band edges of the host in our DFT code (9 atoms): 30 s on 8 vCPUs (AMD EPYC).", "DD-RSH-CAM relaxation, with a search for lower states, in our DFT code, 5 runs (72 to 73 atoms): 22 to 46 s each on one H100.", "HSE06 single point, with a search for lower states, in our DFT code (73 atoms): 14 s on one H100.", "HSE06 relaxation, with a search for lower states, in our DFT code (73 atoms): 1,667 s on 8 vCPUs (Intel Xeon).", "HSE06 single point of a reference in our DFT code (2 atoms): 24 s on 8 vCPUs (AMD EPYC).", "r²SCAN single point, with a search for lower states, in our DFT code, 4 runs (72 to 73 atoms): 27 to 57 s each on 8 vCPUs (AMD EPYC, AMD EPYC 9755).", "r²SCAN single point of a reference in our DFT code (2 atoms): 4 s on 8 vCPUs (AMD EPYC).", "G₀W₀ of the host in our DFT code (9 atoms): 6 s on 16 vCPUs (AMD EPYC).", "G₀W₀ of a doped supercell in our DFT code, 3 runs (73 atoms): 35 to 221 s each on 16 vCPUs (AMD EPYC, AMD EPYC 9755)."]}